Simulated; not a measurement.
{"fragment": "CH3NCH", "formula": "C2H4N", "face": "Mo(321)", "about": "Part of a network of reactions for the thermal atomic layer deposition of Mo on itself. The slab was cut from the crystal at rev-vdW-DF2's lattice (a = 3.149 Å), and is 8.2 Å thick, with its lowest 45% of atoms held. It has narrow (110) terraces, between close-packed steps. In rev-vdW-DF2's tests of this slab with Cl, CO and an adatom, a finer k-mesh than the energies' moved an energy of adsorption by up to 0.02 eV (0.9%), a wider cell (where the site was the same) by 0.010 eV (0.5%), and more held layers by 0.007 eV (0.4%), where the percentages are of those energies' mean size.", "method": "Plane-wave PAW DFT. rev-vdW-DF2 made the structures and vibrations, from starts that learned potentials proposed, and r²SCAN+rVV10, optB88-vdW and RPBE are single points on those structures. optB88-vdW is close kin to rev-vdW-DF2, so their agreement shows little, and RPBE has no dispersion, so it binds large fragments too weakly. A star marks what is adsorbed. Each fragment is alone in its cell on a clean face, where a film that grows is crowded and rough. Energies are electronic, with no zero-point energy unless they say so. The slab is Mo66, with its lowest 30 atoms held, in a cell of 1.11 nm² by 25 Å, with a dipole correction. Its k-mesh is 2×2 shifted for structures and 3×3 for energies, which are extrapolated from a Gaussian smearing of 0.2 eV. Each energy had a search for lower electronic states. rev-vdW-DF2's also tested for a magnet, and the other methods have spin only where it found one. Free molecules and solids were relaxed in rev-vdW-DF2 too, in cells and meshes of their own, and each method has one cutoff for them and the slab. Atoms count as bonded within 1.22 times the sum of their covalent radii plus 0.1 Å, and hollows of different stacking aren't told apart. Wavenumbers are with the slab held still, so by the reduced mass the stretch of a bond to one of its atoms is too low, by up to about half where that atom is much the lighter.", "search": "The learned potential PET-MAD relaxed 112 starts, which were made by docking it at random sites. It then tried 64 changes to the lowest. Another learned potential relaxed 144 more starts. DFT relaxed 5 of the proposed structures.", "known_errors": ["Against 9 binding energies of H, O and small molecules on Ru, Rh and Ir, derived from measurements, the mean absolute error was 0.33 eV (29% of the mean size) in rev-vdW-DF2, 0.49 (43%) in r²SCAN+rVV10, 0.33 (29%) in optB88-vdW and 0.29 (25%) in RPBE. In rev-vdW-DF2, all of them were too strong. RPBE's error is mostly that of NH₃ and two alkanes, which it binds too weakly or not at all. In rev-vdW-DF2, 7 differences between them of over 0.2 eV (0.61 on average) were 25% off, and 100% had the right sign. So rev-vdW-DF2 missed our pass mark (0.2 eV and 25%, with differences under 50% off and 85% right in sign). Trends between faces are barely tested. No measured case had a halogen, a precursor or a large ligand, or was on Mo or a compound.", "A random 75 early fragments were searched again, about three times as hard and from another seed. In rev-vdW-DF2 that found a state over 0.1 eV lower (3% of a mean formation energy) in 6 of them, by at most 0.8 eV. The larger ones among them had had about 50 to 65 starts on PET-MAD, where later ones have 112."], "first_starts_that_became_something_else_on_PET-MAD": {"CH3NC* + H*": 1}, "formation_energy_eV": {"reaction": "2 CH4(g) + NH3(g) → CH3NCH* + 3.5 H2(g)", "rev-vdW-DF2": 0.74, "r²SCAN+rVV10": 0.87, "optB88-vdW": 0.77, "RPBE": 1.88, "range": "1.14 eV, 107% of their mean size (0.13 eV without RPBE)", "signs": "agree"}, "in_rev-vdW-DF2": {"bonded": "C to 3 Mo; N to 3 Mo", "bonds_to_the_slab_Å": {"C1–Mo(s)": [2.17, 2.31, 2.32], "N3–Mo(s)": [2.17, 2.29, 2.44]}, "own_bonds_Å": {"C1–H2": 1.1, "C1–N3": 1.41, "N3–C4": 1.48, "C4–H5": 1.1, "C4–H6": 1.1, "C4–H7": 1.1}, "bader_charge_e": -1.0, "bader_charges_e": {"C1": -0.24, "H2": 0.04, "N3": -1.17, "C4": 0.3, "H5": 0.02, "H6": 0.01, "H7": 0.03}, "work_function_eV": {"clean": 4.45, "with_it": 3.9}, "d_band_centre_of_the_bonded_atoms_when_clean_eV": -0.18, "largest_move_of_a_slab_atom_Å": 0.08, "wavenumbers_cm-1": "73 160 169 234 287 337 360 593 730 883 1069 1076 1118 1209 1387 1418 1430 2913 2925 2985 2998", "poses_and_their_eV_above_it_on_the_structures_mesh": [["C to 3 Mo; N to 3 Mo", 0.0], ["C to 3 Mo; N to 2 Mo", 0.04], ["C to 4 Mo; H to 1 Mo; N to 2 Mo", 0.17], ["C to 4 Mo; N to 3 Mo", 0.19]], "structure_Å": "C1 0.00 0.00 1.04; H2 -0.11 -0.64 1.94; N3 -0.19 1.37 1.32; C4 -0.49 1.71 2.73; H5 0.30 1.33 3.39; H6 -0.55 2.80 2.84; H7 -1.46 1.28 3.01; Mo(s) -1.40 0.68 -0.68; Mo(s) 0.65 -1.15 -0.68; Mo(s) 1.70 1.19 0.02; Mo(s) -0.40 3.10 0.03"}, "run_times": ["a search for a fragment's poses with the learned potential PET-MAD (73 atoms): 370 s on 16 vCPUs (AMD EPYC).", "relaxations with a learned potential, and not DFT (73 atoms): 24 s on one shared H100.", "rev-vdW-DF2 relaxation of a slab, 6 runs (66 to 73 atoms): 29 to 577 s each on 16 vCPUs (AMD EPYC, Intel Xeon).", "rev-vdW-DF2 single point on a slab, with a search for lower electronic states, 3 runs (66 to 73 atoms): 16 to 318 s each on 16 vCPUs (AMD EPYC).", "r²SCAN+rVV10 single point on a slab, with a search for lower electronic states, 2 runs (66 to 73 atoms): 117 to 274 s each on 16 vCPUs (AMD EPYC).", "optB88-vdW single point on a slab, with a search for lower electronic states, 2 runs (66 to 73 atoms): 36 to 56 s each on 16 vCPUs (AMD EPYC).", "RPBE single point on a slab, with a search for lower electronic states, 2 runs (66 to 73 atoms): 34 to 49 s each on 16 vCPUs (AMD EPYC).", "rev-vdW-DF2 force constants of an adsorbate by finite differences in the DFT code, 2 runs (73 atoms): 367 to 381 s each on 16 vCPUs (AMD EPYC, Intel Xeon)."]}